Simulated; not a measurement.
{"formula": "RhInGa", "space_group": "Pnma", "property": "Bader charges", "method": {"name": "r²SCAN, with Bader's analysis of the density", "program": "our DFT code", "known_error": "In our tests on over 100 crystals, our DFT code's and VASP's mean charges of an element differed by 0.01 e in the median, and by about 0.3 e at most, in perchlorates, where our DFT code's match a calculation with all the electrons."}, "notes": ["A Bader charge is not an oxidation state: in a salt it's usually smaller, and in an alloy it also counts how the atoms share the space.", "Our own script averages the atoms' charges, and gives any maximum of the density on a bond between two like atoms of a non-metal or metalloid to those atoms.", "Electrons between the atoms, as in an electride, count as an atom's unless the density has a maximum there."], "structure": {"cell": {"a": 6.136, "b": 3.941, "c": 8.368}, "sites": [["Rh", "4c", 0.2337, 0.25, 0.1585], ["In", "4c", 0.4486, 0.25, 0.8467], ["Ga", "4c", 0.3589, 0.25, 0.4604]], "relaxed_in": "r²SCAN", "starting_structure": "a calculated one from the Alexandria database"}, "values": {"mean_charges_e": {"Rh": -0.92, "In": 0.56, "Ga": 0.35}, "mean_basin_volumes_Å3": {"Rh": 19.3, "In": 17.3, "Ga": 14.0}}, "ground_state": {"method": "r²SCAN", "program": "our DFT code", "energy_above_hull_meV_per_atom": 25, "magnetic_order": "none"}, "run_times": {"this_property": ["Our DFT code, r²SCAN single point with Bader charges (12 atoms, 432 k-points): 35 s on 4 vCPUs (AMD EPYC)."]}}